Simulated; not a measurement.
{"fragment": "CCHCHC", "formula": "C4H2", "covered_by": "CN*, 2 in the cell, or 2.0 a nm²", "face": "Ru(0001)", "about": "Part of a network of reactions for the thermal atomic layer deposition of Ru on itself. The slab was cut from the crystal at rev-vdW-DF2's lattice (a = 2.711, c = 4.276 Å), and is 6.4 Å thick, with its lowest 50% of atoms held. In rev-vdW-DF2's tests of this slab with Cl, CO and an adatom, a finer k-mesh than the energies' moved an energy of adsorption by up to 0.01 eV (0.5%), a wider cell (where the site was the same) by 0.01 eV (0.6%), and more held layers by 0.07 eV (3.3%), where the percentages are of those energies' mean size.", "method": "Plane-wave PAW DFT in our DFT code. rev-vdW-DF2 made the structures and vibrations, from starts that learned potentials proposed, and r²SCAN+rVV10, optB88-vdW and RPBE are single points on those structures. optB88-vdW is close kin to rev-vdW-DF2, so their agreement shows little. RPBE has no dispersion, so it binds large fragments too weakly, to the slab and to each other. A star marks what is adsorbed. Energies are electronic, with no zero-point energy unless they say so. PET-MAD ran with D3 dispersion. The slab is Ru64, with its lowest 32 atoms held, in a cell of 1.02 nm² by 22.5 Å, with a dipole correction. Its k-mesh is 2×2 shifted for structures and 3×3 shifted for energies, which are extrapolated from a Gaussian smearing of 0.2 eV. Each energy had a search for lower electronic states. rev-vdW-DF2's also tested for a magnet, and the other methods have spin only where it found one. In a bond or a structure the slab's atoms are marked (s) and the layer's (l), and z is from the slab's highest atom under the layer alone. Atoms count as bonded within 1.22 times the sum of their covalent radii plus 0.1 Å, and hollows of different stacking aren't told apart. Wavenumbers are with the slab held still, so by the reduced mass the stretch of a bond to one of its atoms is too low, by up to about half where that atom is much the lighter. The layer is held still too, so the stretch of a heavy atom's bond to one of its light atoms can be several times too low. The layer's copies are spectators, and whatever the equation names is added to them. Every structure has that same count, which stay whole on the slab but are arranged anew, and its energy is taken against the layer alone, as its own search arranged it, which needn't be the lowest way. What is added can squeeze the spectators into the rest of a small cell, which can cost more than on a wide face at this coverage. Only a metal atom that is added, bare or in a complex, may bond to spectators, and not if one of its ligands is their like. Any other bond to one counts as another species, and so as another step. Whether such a layer would form, or last at a process's temperature, isn't tested here.", "the_layer_alone_in_rev-vdW-DF2": {"copies_by_their_bonds": {"C to 3 Ru; N to 2 Ru": 2}}, "known_errors": ["Against 9 binding energies of H, O and small molecules on Ru, Rh and Ir, derived from measurements, the mean absolute error was 0.33 eV (29% of the mean size) in rev-vdW-DF2, 0.49 (43%) in r²SCAN+rVV10, 0.33 (29%) in optB88-vdW and 0.29 (25%) in RPBE. In rev-vdW-DF2, all of them were too strong. RPBE's error is mostly that of NH₃ and two alkanes, which it binds too weakly or not at all. In rev-vdW-DF2, 7 differences between them of over 0.2 eV (0.61 on average) were 25% off, and 100% had the right sign. So rev-vdW-DF2 missed our pass mark (0.2 eV and 25%, with differences under 50% off and 85% right in sign). Trends between faces are barely tested. No measured case had a halogen, a precursor or a large ligand, or was on Mo or a compound.", "That check is of clean faces. Among spectators only two values were checked, water's binding among O on Ru and CO's barrier to burning among O on Rh (with 0.44 of a layer, against the measured 0.5), and the mean absolute error was 0.18 eV (20% of the mean size) in rev-vdW-DF2, 0.33 (37%) in r²SCAN+rVV10, 0.18 (21%) in optB88-vdW and 0.27 (30%) in RPBE. These are too few for a pass.", "A lower arrangement may exist. A fragment that is no step's reactant has seldom had such a start.", "Of 161 random states and tops on covered faces, a search twice as long from another seed found one lower by over 0.1 eV for 29 (18%), by 1.12 eV at most, and only a higher one for 25. It found one for 1 of the 2 that had none.", "In 14 random cases with no spin in the narrower cells, VASP's r²SCAN+rVV10 gave the saddles' heights over their two ends within 0.008 eV of this program's on average (1.0% of their mean size), and 0.04 eV at worst."], "search": "The learned potential PET-MAD relaxed 72 starts, and then 32 changes to the lowest. Some were set aside, as it bonded to a spectator (6 starts). Another learned potential relaxed the lowest again. DFT relaxed 5 of the proposed structures.", "reaction": "4 CH4(g) → CCHCHC* + 7 H2(g)", "its_energy_eV": {"covered": {"rev-vdW-DF2": 3.49, "r²SCAN+rVV10": 3.95, "optB88-vdW": 3.66, "RPBE": 4.94, "range": "1.45 eV, 36% of their mean size (0.46 eV without RPBE)", "signs": "agree"}, "clean": {"rev-vdW-DF2": 3.38, "r²SCAN+rVV10": 3.81, "optB88-vdW": 3.55, "RPBE": 4.8}}, "rise_from_the_clean_face_eV": {"rev-vdW-DF2": 0.11, "r²SCAN+rVV10": 0.14, "optB88-vdW": 0.11, "RPBE": 0.14, "range": "0.03 eV, 24% of their mean size (0.03 eV without RPBE)", "signs": "agree"}, "in_rev-vdW-DF2": {"bonded": "C to 3 Ru (×2); C to 1 Ru (×2)", "bonded_on_the_clean_face": "C to 3 Ru (×2); C to 1 Ru (×2)", "bonds_to_the_slab_Å": {"C1–Ru(s)": [2.0, 2.03, 2.08], "C2–Ru(s)": [2.33], "C4–Ru(s)": [2.34], "C6–Ru(s)": [2.0, 2.03, 2.08]}, "own_bonds_Å": {"C1–C2": 1.42, "C2–H3": 1.09, "C2–C4": 1.47, "C4–H5": 1.09, "C4–C6": 1.42}, "bader_charge_e": -0.95, "bader_charges_e": {"C1": -0.48, "C2": -0.07, "H3": 0.08, "C4": -0.07, "H5": 0.07, "C6": -0.48}, "work_function_eV": {"the_layer_alone": 5.67, "with_it": 5.31}, "wavenumbers_cm-1": "218 244 348 373 436 504 509 516 732 747 817 967 1116 1158 1249 1335 3044 3058", "to_the_nearest_spectators_Å": ["H3–N(l) 3.66", "C1–C(l) 4.60"], "structure_Å": "C1 0.00 0.00 1.27; C2 0.58 0.97 2.13; H3 0.01 1.53 2.89; C4 2.05 0.97 2.14; H5 2.60 1.52 2.91; C6 2.63 0.01 1.27; Ru(s) -1.38 -0.75 0.03; Ru(s) -0.01 1.63 -0.03; Ru(s) 1.32 -0.84 -0.02; Ru(s) 2.67 1.65 -0.02; Ru(s) 4.01 -0.75 0.03; N(l) -2.71 3.75 1.85; C(l) -4.09 -2.10 1.41"}, "run_times": ["a search for a fragment's layers with the learned potential PET-MAD (92 atoms): 2,597 s on 16 vCPUs (AMD EPYC).", "anneals by molecular dynamics, and relaxations with a learned potential, and not DFT (68 atoms): 94 s on one shared H100.", "relaxations with a learned potential, and not DFT, 2 runs (68 to 74 atoms): 1 to 2 s each on one shared H100.", "rev-vdW-DF2 relaxation of a slab in our DFT code, 9 runs (68 to 74 atoms): 43 to 219 s each on 16 vCPUs (AMD EPYC, Intel Xeon).", "rev-vdW-DF2 single point on a slab in our DFT code, with a search for lower electronic states, 3 runs (68 to 74 atoms): 35 to 495 s each on 16 vCPUs (AMD EPYC, Intel Xeon).", "a search for a fragment's poses with the learned potential PET-MAD (70 atoms): 172 s on 16 vCPUs (AMD EPYC).", "a search for a fragment's poses among spectators with the learned potential PET-MAD (74 atoms): 390 s on 16 vCPUs (Intel Xeon).", "r²SCAN+rVV10 single point on a slab in our DFT code, with a search for lower electronic states, 2 runs (68 to 74 atoms): 127 to 335 s each on 16 vCPUs (AMD EPYC, Intel Xeon).", "optB88-vdW single point on a slab in our DFT code, with a search for lower electronic states, 2 runs (68 to 74 atoms): 61 to 64 s each on 16 vCPUs (Intel Xeon).", "RPBE single point on a slab in our DFT code, with a search for lower electronic states, 2 runs (68 to 74 atoms): 33 to 55 s each on 16 vCPUs (AMD EPYC).", "rev-vdW-DF2 force constants of an adsorbate by finite differences in our DFT code (74 atoms): 481 s on 16 vCPUs (AMD EPYC)."]}